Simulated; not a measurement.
{"film": "Cu", "face": "Cu(111)", "precursor": "[Cu(Me-amd)]2", "co_reactants": ["chd"], "abbreviations": {"HMe-amd": "N,N'-dimethylacetamidine, C4H10N2", "Me-amd": "N,N'-dimethylacetamidinate, C4H9N2", "chd": "1,3-cyclohexadiene, C6H8", "C6H6": "benzene, C6H6"}, "about": "A calculated cycle of thermal atomic layer deposition (ALD), in growth on one face of the film itself, so it says nothing of nucleation on another material. Its values are calculated, and use a measurement only where they say so. The precursor and the process may never have been tried, and volatility wasn't calculated. * marks an adsorbed species, (g) a gas and (s) a solid. Formulas show which atoms are joined, and no multiple bonds.", "caveat": "In rev-vdW-DF2's tests of this slab with Cl, CO and an adatom, a finer k-mesh than the energies' moved an energy of adsorption by up to 0.02 eV (1.4%), a wider cell (where the site was the same) by 0.03 eV (2.2%), and more held layers by 0.04 eV (3.0%), where the percentages are of those energies' mean size.", "series": ["Thermal ALD on Cu(111) with chd, in which the metal's precursor changes", "Thermal ALD on Cu(111) from [Cu(Me-amd)]2, in which the co-reactant changes", "Thermal ALD from [Cu(Me-amd)]2 and chd, in which the film or its face changes"], "conditions": "[Cu(Me-amd)]2 at 10 Pa for 2 s, then chd at 100 Pa for 10 s, each followed by 5 s in vacuum. Single Cu(Me-amd) units are in equilibrium with larger molecules, which are taken to land as such units with no barrier.", "method": {"slab": "The slab was cut from the crystal at rev-vdW-DF2's lattice (a = 3.608 Å), and is 6.2 Å thick, with its lowest 50% of atoms held.", "dft": "Plane-wave PAW DFT in our DFT code. Each adsorbed fragment and each step was calculated alone on a slab about 11 to 14 Å wide. Learned potentials proposed poses and paths, and rev-vdW-DF2 gave the structures and the adsorbates' harmonic vibrations. r²SCAN+rVV10, optB88-vdW and RPBE are single points on those. optB88-vdW is close kin to rev-vdW-DF2, so their agreement shows little. RPBE has no dispersion, and can leave a molecule unbound on those structures, which acts as a false barrier to its landing, so its kinetics means little for bulky precursors.", "network": "The steps were listed by rule: the loss of each ligand, the scissions of small fragments, chosen transfers of H and of ligands, and the ways to volatile products. A step outside that list may be faster. A metal complex or silane that any of our cycles doses is taken only in the pose in which it lands, even where a step makes it on the face. Some have a form that is lower by 0.2 to about 2 eV, so such a step can be far too slow. A larger ligand breaks down only by the one or two routes that a rough search with the learned potential PET-MAD found easiest, and takes H in one order. That choice matters: for one Ru precursor, adding other cycles' carbon fragments cut the growth 7 to 600 times, and the precursor's own deposition thousands of times.", "rates": "Harmonic transition-state theory, on the adsorbates' own modes less a saddle's lowest, with those under 50 cm⁻¹ raised to that, and ideal gases with their full entropy. There's no tunnelling, and equivalent paths count once. Diffusion and a molecule's landing in its adsorbed state are assumed to have no barrier. An atom joins or leaves a solid, with no barrier, as a bare adatom. On a flat face a lone one usually lies well above the solid, so the last ligand may leave more easily at a real step or island. A metal atom can also do so with one of the face's O, as at a kink, and in a further run with one halogen. Either can give etching, which may or may not be real. Where DFT's layers of a compound film's own elements, or of Al or Zn, gather into islands, atoms also pass straight between those and the solids, which can speed etching as well as growth, though a step's values are a lone adatom's. Other atoms first have to leave theirs.", "simulation": "Our own mean-field rate equations, with 15 sites a nm² and nothing fitted to measurements, ran from the clean face for up to 100 cycles. Residues can go on building up for thousands, so even a growth that isn't marked as still changing may later fall, or stop. By-products never return, one with a metal, Si or B but no C or H leaves no faster than its vapour pressure in that functional allows (where it isn't also a reactant, and the calculated solids and 100 Pa of O2 can make it up; RPBE's is often many powers of ten above the others', and can give false etching), and the face keeps its structure. In a cycle, residues stay on top and block the face, and a solid that their chemical potentials favour is only noted. The precursor was also run by itself, on the steps that all its cycles on this face share, and once more with its metal's carbides, nitrides, oxides and phosphides free to grow and one atomic layer of the film within reach. Any carbon of its own can also become graphite, with no barrier, in a third such run, and in no other. In those three its own O, and its N except on a nitride, are crowded as its other fragments are. No other solid has a surface of its own, so the model can miss the growth of an oxide that ends a real window. The cycles ended sooner only where they repeated exactly, or were very slow to integrate. Any others are marked as still changing if their deposit varied by over 5% plus 0.005 atoms a nm² in the last 30, unless they swing. A swing's mean can depend on the time steps. Bare foreign adatoms that are under 1e-20 a site name no solid, unless the face also holds islands of them, or bare carbon chains.", "crowding": "A fragment's binding weakens as in DFT's layers of it, or of one with the same two or more atoms other than H, and steeply beyond the densest, which a small cell can make too sharp for a large ligand. Any other, and NH3, is raised by the layer's spreading pressure times its van der Waals footprint, and if it's volatile by at most its binding. Any attraction in DFT's layers is left out, unless single atoms gather into islands. A gas with a calculated vapour pressure counts as volatile above 1e-4 Pa, a sharp switch that can itself start or stop the growth. Only this cycle's own layers lend their curves, so another cycle on this face may crowd the same fragment differently. A molecule that may lie on top of the layer takes almost no room, so one that evaporates slowly can pile up past a layer. A metal complex's saddle is raised as its reactants are, and any other by the mean of its two sides. There are no hydrogen bonds between unlike species, so NH3 and H2O are hindered too much. In 5678 of our rev-vdW-DF2 calculations of a fragment or a saddle in a layer of another, made after this rule was chosen, the mean rise was 0.52 eV, and 0.80 eV by this rule, whose mean error was 0.50 eV (77% of the rises' mean size). 40% of those layers were of O, CO, Cl or F, and 75% on pure metals. A full layer can jam, since a step's products need their whole size in it, which can give a false lack of growth. Growth can be very sensitive to those sizes: making one residue 7% smaller cut one cycle's a hundredfold, and giving fragments that differ only in H their own sizes, in place of one, moved some onsets by over 200 K, in several functionals alike. The model also assumes that H crowds only H, that bare metal atoms crowd only each other, that a co-reactant's own O, N, halogen, Si, B, Al or Zn species crowd only each other (but for O beside a halide or oxide precursor), and that all the rest crowd each other. In DFT's layers those groups do crowd each other. The assumption stands in for a real layer's defects and for reactions on top of it, so the groups' amounts can add up to more than a real face holds. One further run has a single group. Where a layer was calculated in two cells, and its lone fragment binds more strongly in the wider one than in the narrower, that gain is left out, as is any smaller repulsion."}, "checks_against_measurements": ["This model missed our pass mark against published processes (70% of each outcome right, and temperatures within 50 K, better than guessing their median and 75% in order). So did an earlier version, whose cases guided its changes. It ran at its own doses, on flat faces, and is fitted to no case, but wasn't built blind to any. Growth counted, self-limited or not, at any temperature that the paper tried, unless one foreign solid stayed favoured. The figures are rev-vdW-DF2's. Its new cases are too few for a pass. Of 6 processes that grew the metal, it grew it in 3, but all of those are just old cases with one more dose. In 6 that grew an oxide or a nitride, it grew no metal, but nothing else either. For 7 precursors, its temperatures of decomposition were a mean 219 K from the published ones (42% of the absolute temperature; +162 K with its sign), or 120 K (23%; +40 K) if their carbon can become graphite, against 85 K for guessing their median. Many of the published ones are only upper bounds, and one is disputed. On the old cases, which are no test of the changes, it grew the metal in 19 of the 24 that did (RPBE in 4, and rev-vdW-DF2 in 2 if every adsorbate crowds every other), and wrongly in 3 of the 11 that didn't. It was off by 78 K (16%; +58 K) in 18 lowest reported temperatures of growth, against 47 K for guessing, and by 267 K (50%; +255 K) in 8 of decomposition, or 126 K (24%; +37 K) with graphite, against 86 K. Temperatures outside 50 to 650 °C count as those ends, and without graphite 9 of the 15 precursors didn't decompose below 650 °C. Most of the processes that grew the metal burn the ligands of Ru, Rh or Ir, and none confirms the model's growth from a chloride, or of a silicide or an aluminide.", "The model also missed our pass mark on published processes for Co, Cu, Ni, Pt, W and four nitrides, with no silicide or aluminide among them. They were listed beforehand, but the model was then changed after runs on closely related cycles, and a few weren't calculated. In rev-vdW-DF2 it grew the metal in 13 of 15 that did (7 if every adsorbate crowds every other, and 4 in RPBE), though two of those were only a Cu precursor's own decomposition. The count stayed at 13 until more of nitrogen's steps were added, which made it 14, but that came after these results had been seen, so the gain is no test. It grew the metal in just 2 of 12 more that had been set aside as poorer tests. It grew a conducting nitride in 2 of 10 that did, and only from 450 °C. Of 28 that gave an oxide, another nitride or nothing, it wrongly grew the conductor in 11 (4 with that crowding), and nothing in 14. With O₂ or O₃ as the only co-reactant, all 12 processes of Co, Cu, Ni and W really gave oxides, but it gave the metal in 7. It was off by a mean 122 K (23% of the absolute temperature; +89 K with its sign) in 11 lowest reported temperatures of growth, most of all on the nitrides, against 79 K for guessing their median. In 11 temperatures of decomposition, many only bounds and none on Cu or Ni, it was off by 264 K (51%; +264 K), or 135 K (26%; +84 K) with graphite, against 66 K. Those figures count as 650 °C the 2 that didn't grow below that, and the 7 that didn't decompose (1 with graphite).", "Against the tabulated enthalpies of 26 whole reactions of 12 precursors (halides, carbonyls and RuO₄), for each molecule of precursor, the mean absolute error was 1.57 eV (47% of the mean size) in rev-vdW-DF2, 1.59 (47%) in r²SCAN+rVV10, 1.94 (57%) in optB88-vdW and 1.76 (52%) in RPBE. Every one was too far uphill in every method, so the methods' spread doesn't show this error. VASP repeated three of them in all but RPBE, and was a further 0.05 to 0.36 eV uphill (2% to 13% of the error). In rev-vdW-DF2, 93 differences between them of over 0.3 eV (5.1 on average) were 15% off, and 95% had the right sign. So rev-vdW-DF2 missed our pass mark (0.5 eV and 15%). For 3 that burn two precursors' ligands, the mean absolute error was 5.53 eV (8.9% of the mean size) in rev-vdW-DF2, 4.46 (7.1%) in r²SCAN+rVV10, 5.67 (9.1%) in optB88-vdW and 4.88 (7.8%) in RPBE. So rev-vdW-DF2 missed our pass mark (the same).", "Against 15 barriers of small molecules on Ru, Rh, Ir and NiAl, derived from measurements (three are those of functionals that match molecular beams, one of them RPBE), the mean absolute error was 0.41 eV (46% of the mean size) in rev-vdW-DF2, 0.50 (55%) in r²SCAN+rVV10, 0.35 (39%) in optB88-vdW and 0.16 (18%) in RPBE. On average rev-vdW-DF2 put the 7 from the gas 0.56 eV (77%) too low, the 5 splittings on the surface 0.29 eV (31%) too low and the 3 recombinations 0.28 eV (22%) too high. In rev-vdW-DF2, 29 differences between them of over 0.2 eV (0.87 on average) were 58% off, and 86% had the right sign. So rev-vdW-DF2 missed our pass mark (0.2 eV and 25%, with differences under 50% off and 85% right in sign). RPBE met it. Trends between faces are barely tested. No measured case had a halogen, a precursor or a large ligand, or was on Mo or a silicide.", "Against 9 binding energies of H, O and small molecules on Ru, Rh and Ir, derived from measurements, the mean absolute error was 0.33 eV (29% of the mean size) in rev-vdW-DF2, 0.49 (43%) in r²SCAN+rVV10, 0.33 (29%) in optB88-vdW and 0.29 (25%) in RPBE. In rev-vdW-DF2, all of them were too strong. RPBE's error is mostly that of NH₃ and two alkanes, which it binds too weakly or not at all. In rev-vdW-DF2, 7 differences between them of over 0.2 eV (0.61 on average) were 25% off, and 100% had the right sign. So rev-vdW-DF2 missed our pass mark (0.2 eV and 25%, with differences under 50% off and 85% right in sign). Trends between faces are barely tested. No measured case had a halogen, a precursor or a large ligand, or was on Mo or a compound."], "this_network": {"fragments": 79, "steps": {"with a saddle": 109, "with an estimated top": 1}, "layers": 12}, "how_steps_are_given": "Each functional's list is the reaction energy and the barrier (electronic, in eV), and log10 of the rate constant per second at 200, 300 and 400 °C. All are for the bare face, and count from reactants that lie apart, so crowding changes them. A rate is the constant times each reactant's coverage, and a landing's is for one site at its dose's pressure. The bonds and the prefactor are rev-vdW-DF2's, and the prefactor goes with the electronic barrier at 300 °C. The lists of fastest steps rank only scissions, chosen transfers and desorption, and not additions or most other reverse steps, which may be faster.", "cycle": {"simulation": "rev-vdW-DF2's at 100 °C", "outcome": "self-limited growth", "its last cycle's balance for each Cu atom, to two figures, without traces but with side reactions, which an endless supply of gas can make huge": "0.5 [Cu(Me-amd)]2(g) + 17000 chd(g) → Cu(s) + 8000 cyclo[CH2CH2CH2CH2CHCH](g) + 0.94 HMe-amd(g) + 0.061 CH3NC(CH3)NCH2(g) + 8900 C6H6(g) + 890 H2(g)", "route": "One closed route along that cycle's net flows, for one unit of Cu. Others run beside it, so its net reaction needn't be the balance.", "net": {"reaction": "1/2 [Cu(Me-amd)]2(g) + 1/2 chd(g) → Cu(s) + HMe-amd(g) + 1/2 C6H6(g)", "electronic energy, and free energy at 200, 300 and 400 °C with each gas at 1 bar, in eV": {"rev-vdW-DF2": [-0.79, -1.22, -1.31, -1.4], "r²SCAN+rVV10": [-0.94, -1.37, -1.46, -1.55], "optB88-vdW": [-0.74, -1.17, -1.26, -1.35], "RPBE": [-0.82, -1.26, -1.34, -1.43]}, "agreement": "The functionals agree on the sign at 300 °C, where they differ by up to 0.20 eV, or 15% of its mean size.", "by_other_methods": {"about": "Enthalpy at 298 K, partly from measurement. The gases and the solid's free atoms are in each method, in Gaussians, with rev-vdW-DF2's vibrations. The atoms condense by their elements' measured enthalpies of sublimation (CRC Handbook, 2000), and a compound forms from its elements in rev-vdW-DF2. It has no spin–orbit coupling, whose lowering of a heavy atom would put deposition further downhill. No rate or simulation uses it. Against the tabulated enthalpies of 12 reductions of gaseous halides and oxides by H₂, the mean absolute error was 0.46 eV (20% of the mean size) in ωB97M-V, 0.55 (23%) in ωB97M(2) and 0.35 (15%) in CCSD(T). So ωB97M-V missed our pass mark (0.5 eV and 15%). On the 26 reactions by which the slabs' methods were checked, the mean absolute error was 0.72 eV (21% of the mean size) in ωB97M-V, 0.85 (25%) in ωB97M(2) and 0.32 (9.4%) in CCSD(T). On the 3 that burn ligands, the mean absolute error was 1.68 eV (2.7% of the mean size) in ωB97M-V, 1.68 (2.7%) in ωB97M(2) and 0.32 (2.1%) in CCSD(T) (on the 1 that gave a value). No scored case had Rh or Ir.", "enthalpy_at_25_°C_eV": {"CCSD(T)": -0.29, "ωB97M-V": -0.77, "ωB97M(2)": -0.41}}}, "doses": [{"dose": "[Cu(Me-amd)]2", "sum": "1/2 [Cu(Me-amd)]2(g) → Cu(s) + Me-amd*", "steps": [{"step": "[Cu(Me-amd)]2(g) → 2 Cu(Me-amd)*", "times": "1/2", "rev-vdW-DF2": [-1.47, 0.0, 3.7, 3.6, 3.6], "r²SCAN+rVV10": [-2.26, 0.0, 3.7, 3.6, 3.6], "optB88-vdW": [-1.63, 0.0, 3.7, 3.6, 3.6], "RPBE": [0.97, 0.97, -12.7, -10.7, -9.3]}, {"step": "Cu(Me-amd)* → Cu* + Me-amd*", "rev-vdW-DF2": [0.08, 0.15, 11.3, 11.5, 11.7], "r²SCAN+rVV10": [0.14, 0.2, 10.7, 11.0, 11.3], "optB88-vdW": [0.07, 0.13, 11.4, 11.6, 11.8], "RPBE": [-0.04, 0.13, 11.5, 11.7, 11.9], "bonds_at_the_saddle": "Cu–N 2.87 Å", "log10_prefactor": 12.8}, {"step": "Cu* → Cu(s)", "reaction_energy_eV": {"rev-vdW-DF2": -0.81, "r²SCAN+rVV10": -0.97, "optB88-vdW": -0.76, "RPBE": -0.7}}]}, {"dose": "chd", "sum": "1/2 chd(g) + Me-amd* → HMe-amd(g) + 1/2 C6H6(g)", "steps": [{"step": "chd(g) → chd*", "times": "1/2", "rev-vdW-DF2": [-0.69, 0.0, 5.0, 4.9, 4.9], "r²SCAN+rVV10": [-1.0, 0.0, 5.0, 4.9, 4.9], "optB88-vdW": [-0.75, 0.0, 5.0, 4.9, 4.9], "RPBE": [0.54, 0.54, -4.6, -3.4, -2.5]}, {"step": "chd* → cyclo[CH2CHCHCHCHCH]* + H*", "times": "1/2", "rev-vdW-DF2": [0.03, 0.7, 6.5, 7.5, 8.3], "r²SCAN+rVV10": [-0.22, 0.54, 8.2, 8.9, 9.4], "optB88-vdW": [0.16, 0.84, 4.9, 6.2, 7.2], "RPBE": [0.4, 1.06, 2.6, 4.3, 5.5], "bonds_at_the_saddle": "C–H 1.58 Å", "log10_prefactor": 13.7}, {"step": "cyclo[CH2CHCHCHCHCH]* → C6H6* + H*", "times": "1/2", "rev-vdW-DF2": [-0.51, 0.6, 9.1, 10.0, 10.7], "r²SCAN+rVV10": [-0.45, 0.74, 7.6, 8.8, 9.7], "optB88-vdW": [-0.63, 0.54, 9.8, 10.6, 11.2], "RPBE": [-0.89, 0.38, 11.4, 12.0, 12.3], "bonds_at_the_saddle": "C–H 1.39 Å", "log10_prefactor": 15.3}, {"step": "Me-amd* + H* → HMe-amd*", "rev-vdW-DF2": [-0.02, 0.79, 5.1, 6.5, 7.5], "r²SCAN+rVV10": [0.19, 0.92, 3.7, 5.3, 6.5], "optB88-vdW": [-0.05, 0.83, 4.6, 6.1, 7.2], "RPBE": [-0.26, 0.82, 4.7, 6.2, 7.3], "bonds_at_the_saddle": "N–H 1.51 Å", "log10_prefactor": 13.4}, {"step": "HMe-amd* → HMe-amd(g)", "rev-vdW-DF2": [1.0, 1.0, 7.5, 9.1, 10.3], "r²SCAN+rVV10": [1.24, 1.24, 4.8, 7.0, 8.4], "optB88-vdW": [1.09, 1.09, 6.5, 8.3, 9.6], "RPBE": [-0.1, 0.0, 13.0, 13.1, 13.1], "log10_prefactor": 17.9}, {"step": "C6H6* → C6H6(g)", "times": "1/2", "rev-vdW-DF2": [0.57, 0.57, 9.5, 10.4, 11.0], "r²SCAN+rVV10": [0.81, 0.81, 6.9, 8.3, 9.2], "optB88-vdW": [0.68, 0.68, 8.4, 9.4, 10.2], "RPBE": [-0.47, 0.0, 13.0, 13.1, 13.1], "log10_prefactor": 15.4}]}]}, "competing_reactions": {"fastest_steps_of_each_reactant_and_ligand": {"Cu(Me-amd)*": [{"step": "Cu(Me-amd)* → Cu* + Me-amd*", "values": "as above"}, {"step": "Cu(Me-amd)* + H* → Cu* + HMe-amd*", "note": "Its top is the highest of several saddles.", "rev-vdW-DF2": [0.05, 0.77, 6.0, 7.3, 8.3], "r²SCAN+rVV10": [0.33, 0.94, 4.1, 5.8, 7.0], "optB88-vdW": [0.02, 0.79, 5.6, 7.1, 8.1], "RPBE": [-0.3, 0.68, 6.8, 8.1, 8.9], "bonds_at_the_saddle": "Cu–N 1.99 Å, N–H 1.57 Å", "log10_prefactor": 14.1}, {"step": "Cu(Me-amd)* → Cu(CH3NC(CH3)NCH2)* + H*", "rev-vdW-DF2": [0.6, 1.01, 4.5, 6.0, 7.2], "r²SCAN+rVV10": [0.45, 1.03, 4.3, 5.9, 7.1], "optB88-vdW": [0.71, 1.06, 3.9, 5.6, 6.8], "RPBE": [0.49, 1.03, 4.2, 5.8, 7.0], "bonds_at_the_saddle": "C–H 1.79 Å", "log10_prefactor": 14.9}, {"step": "Cu(Me-amd)* → Cu(Me-amd)(g)", "rev-vdW-DF2": [3.0, 3.0, -11.6, -6.2, -2.5], "r²SCAN+rVV10": [3.62, 3.62, -18.2, -11.6, -7.1], "optB88-vdW": [3.09, 3.09, -12.6, -7.0, -3.2], "RPBE": [1.47, 1.47, 4.7, 7.2, 9.0], "log10_prefactor": 20.2}], "chd*": [{"step": "chd* → chd(g)", "rev-vdW-DF2": [0.69, 0.69, 9.4, 10.6, 11.4], "r²SCAN+rVV10": [1.0, 1.0, 6.2, 7.9, 9.1], "optB88-vdW": [0.75, 0.75, 8.8, 10.1, 10.9], "RPBE": [-0.54, 0.0, 13.0, 13.1, 13.1], "log10_prefactor": 16.7}, {"step": "chd* → cyclo[CH2CHCHCHCHCH]* + H*", "values": "as above"}], "Me-amd*": [{"step": "Me-amd* → CH3NC(CH3)NCH2* + H*", "rev-vdW-DF2": [0.62, 1.21, 1.4, 3.4, 4.8], "r²SCAN+rVV10": [0.46, 1.18, 1.7, 3.6, 5.0], "optB88-vdW": [0.7, 1.29, 0.6, 2.7, 4.2], "RPBE": [0.85, 1.39, -0.5, 1.8, 3.4], "bonds_at_the_saddle": "C–H 1.85 Å", "log10_prefactor": 14.0}]}, "the_precursor_alone": {"about": "One dose and purge of the precursor on the clean face at 400 °C, in rev-vdW-DF2's simulation.", "gases_given_off_less_taken_up_per_nm2": {"CH3NC(CH3)NCH2(g)": 120000, "[Cu(Me-amd)]2(g)": -120000, "HMe-amd(g)": 120000, "H2(g)": 2400, "CH3CHNCH3(g)": 78, "HCN(g)": 76, "CH3NCCH2(g)": 0.046}, "left_on_each_nm2": {"CN*": 2.0}, "one_of_its_routes": "[Cu(Me-amd)]2(g) → 2 Cu(s) + HMe-amd(g) + CH3NC(CH3)NCH2(g)", "steps": [{"step": "[Cu(Me-amd)]2(g) → 2 Cu(Me-amd)*", "values": "as above"}, {"step": "Cu(Me-amd)* → Cu* + Me-amd*", "times": "2", "values": "as above"}, {"step": "Me-amd* → CH3NC(CH3)NCH2* + H*", "values": "as above"}, {"step": "Me-amd* + H* → HMe-amd*", "values": "as above"}, {"step": "HMe-amd* → HMe-amd(g)", "values": "as above"}, {"step": "CH3NC(CH3)NCH2* → CH3NC(CH3)NCH2(g)", "rev-vdW-DF2": [1.54, 1.54, 2.7, 5.4, 7.3], "r²SCAN+rVV10": [2.03, 2.03, -2.5, 1.1, 3.6], "optB88-vdW": [1.55, 1.55, 2.6, 5.3, 7.2], "RPBE": [0.09, 0.09, 13.0, 13.1, 13.1], "log10_prefactor": 19.0}, {"step": "Cu* → Cu(s)", "times": "2", "values": "as above"}]}, "by_thermodynamics": {"about": "Each reactant's most favourable overall reaction by itself or with the film, whatever its rate, among the calculated solids and this network's gases, by rev-vdW-DF2's free energy at 300 °C.", "[Cu(Me-amd)]2": {"reaction": "[Cu(Me-amd)]2(g) → 2 Cu(s) + 7/2 C(s) + 2 N2(g) + 9/2 CH4(g)", "electronic energy, and free energy at 200, 300 and 400 °C with each gas at 1 bar, in eV": {"rev-vdW-DF2": [-3.66, -7.67, -8.4, -9.12], "r²SCAN+rVV10": [-4.01, -8.01, -8.75, -9.47], "optB88-vdW": [-3.77, -7.77, -8.5, -9.22], "RPBE": [-4.33, -8.33, -9.06, -9.79]}, "agreement": "The functionals agree on the sign at 300 °C, where they differ by up to 0.66 eV, or 8% of its mean size."}, "chd": {"reaction": "chd(g) → 4 C(s) + 2 CH4(g)", "electronic energy, and free energy at 200, 300 and 400 °C with each gas at 1 bar, in eV": {"rev-vdW-DF2": [-2.61, -3.19, -3.29, -3.38], "r²SCAN+rVV10": [-2.76, -3.33, -3.44, -3.53], "optB88-vdW": [-2.65, -3.22, -3.32, -3.42], "RPBE": [-2.14, -2.71, -2.81, -2.91]}, "agreement": "The functionals agree on the sign at 300 °C, where they differ by up to 0.63 eV, or 20% of its mean size."}}, "decomposition_in_the_gas": {"method": "Single points in Gaussian bases in our DFT code, on PBE0-D3(BJ) structures, for the single steps that a search with the learned potential OrbMol-v2 found likeliest. Saddles have transition-state theory's rates, and bonds that break without one a ceiling, from rejoining at every collision. The rates are for 10 Pa of the vapour in 100 Pa of N2, and are forward ones alone, so less is lost where the products rejoin. Surfaces, chains and routes of several steps aren't counted, and can be far faster. Against 5 measured rates of silanes' and aluminium alkyls' eliminations at high pressure, the rates were off by a mean factor of 18.1 in ωB97M-V, 19.8 in PBE0-D3(BJ) and 86.0 in r²SCAN-D4. As free-energy barriers, in ωB97M-V, 8 differences between them of over 0.2 eV (0.68 on average) were 29% off, and 100% had the right sign. So ωB97M-V missed our pass mark (tenfold, with differences under 50% off and 85% right in sign). No transition metal's rate was checked, nor the slowing at low pressure. These rates aren't in the simulation.", "[Cu(Me-amd)]2": {"fastest_at_400_°C": "Cu(Me-amd) → CuH + CH3NC(CH3)NCH2", "doubts": ["These are the rates of the route through single Cu(Me-amd) alone, and neither the vapour's rate nor a ceiling on it: at 300 °C it's mostly oligomers, which may decompose far faster by themselves."], "log10 of the calculated channels' forward rate per second at 200, 300 and 400 °C": {"ωB97M-V": [-14.0, -7.5, -3.3], "PBE0-D3(BJ)": [-16.1, -9.0, -4.3], "r²SCAN-D4": [-18.1, -10.8, -6.0], "ωB97M(2)": [-18.1, -10.6, -5.7], "CCSD(T)": [-17.8, -10.3, -5.5]}, "notes_on_the_results": {"doubts": ["The splitting of Cu2(Me-amd)2 isn't counted as decomposition. In ωB97M-V, under 0.1% of the formula units in 10 Pa are single Cu(Me-amd) at 100 °C, and under 0.1% at 400 °C. The total lacks their reactions with each other, and the oligomers' own channels."]}}, "chd": {"fastest_at_400_°C": "chd → cyclo[CH2CHCHCHCHCH] + H", "doubts": ["A molecule with a ring or a multiple bond often falls apart fastest by a shift of hydrogen, a retro-ene step or its ring's opening, which the total lacks."], "log10 of a ceiling on the calculated channels' forward rate per second at 200, 300 and 400 °C": {"ωB97M-V": [-17.9, -11.9, -7.6], "PBE0-D3(BJ)": [-15.8, -10.2, -6.2], "r²SCAN-D4": [-14.8, -9.3, -5.4], "ωB97M(2)": [-18.4, -12.3, -7.9], "CCSD(T)": [-18.5, -12.3, -8.0]}}}}, "simulated_growth": {"about": "Simulated every 25 °C. Growth is the metal's atoms a nm² in the last cycle, and counts from 0.15. It's unlimited, as in chemical vapour deposition, if it's over 30 or if a dose of the precursor by itself still deposits over a quarter as much after 200 to 1,900 s of it, on the shared steps, which lack any traps or routes that this cycle's add. That deposit may then still be changing, by tenfold or more. What one reactant deposits otherwise is named at about that share, and etching is a net loss of the metal. Such rates assume an endless supply of gas. Self-limited growth needn't be saturated, since the cycle may clear the residues that stop a reactant by itself. A window is where growth is self-limited, the metal's share of the deposit is within 9 at.% of the film's, the precursor doesn't go on depositing with its residues, and no foreign solid is named. One is named only if it's favoured at the end of every dose (in unlimited growth, of the precursor's), among the elements and the incomplete set of compounds, nearly all binary, that were calculated. The face also has to hold over one atom a nm² of each of its foreign elements, even if only in whole ligands, so a solid may be favoured within a window too. Of several, the one that gains most for each of its atoms is named, though another may be more stable. Wherever growth passed those tests as self-limited, up to five cycles were also run with the precursor's dose 100 times as long, and likewise with that of any co-reactant with Al or Zn. The precursor's part of a deposit is its metal, and that co-reactant's is all the rest. Unless that part was then under 4.5 atoms a nm², or under 7.5 times the usual growth, whole runs followed with the dose 10 and 100 times as long, and one that swings gives its mean. A rise from one length to the next is steep if each usual dose's length adds over 0.15 atoms a nm², and over a quarter of the usual growth. Growth doesn't count as self-limited where that part passes 45 atoms a nm² (80 for the precursor on a metal, with a co-reactant of Si or B, or with one of Al or Zn where the precursor alone deposits under 0.15) with or after a steep rise, even if it then levels off. Where the hundredfold dose gave under 45, but over 13.5 and over 22.5 times the usual growth, a dose 1,000 times as long was run too, which counts only if its own rise is steep. All those runs start from the clean face, which a longer dose can poison sooner, so a rise can be missed. The amounts are given up to 400 °C, and not for the further runs. All four functionals put every checked deposition from a halide, a carbonyl or RuO4 too far uphill, by about half of its enthalpy's mean size, so a lack of growth, or etching, may be false even where they agree.", "doubt": "As the precursor lands, a ligand already lets go of much of its hold on the metal, so its binding includes that, and its first barriers aren't those of the whole molecule. Whether a search finds such a form is partly chance, and can make similar precursors' binding differ by over 2 eV. The precursor's carbon has no sink in the model's main runs, so any that stays shuts the face, and limits the growth by assumption. A lack of deposition by the precursor alone, or a window's upper end, is therefore no sign that it's stable. In the other limit, if its carbon can also become graphite with no barrier, which may be too easy, the precursor alone first goes on depositing at 125 °C in rev-vdW-DF2. Only bare C atoms and chains become graphite, so any other fragments can jam the face, and delay that by over 100 K. Growth counts as self-limited at 125 °C in optB88-vdW, though it's unlimited at a lower temperature. Only thresholds tell the two apart, so it may still rise in step with the dose.", "rev-vdW-DF2": {"outcomes": {"50 to 100 °C": "self-limited growth", "125 °C": "growth; the deposit rises steeply with a longer dose of [Cu(Me-amd)]2, to several layers", "150 to 375 °C": "unlimited growth", "400 to 525 °C": "unlimited growth, with solid C favoured", "550 to 650 °C": "unlimited growth"}, "°C": [100, 150, 200, 250, 300, 350, 400], "Cu in a cycle": [3.2, 18, 300, 3600, 27000, 120000, 240000], "Cu from the precursor alone, with no sink for its carbon": [0.11, 6.2, 170, 2400, 23000, 120000, 240000], "Cu from the precursor alone, if its residues can form solids, and its carbon graphite, with no barrier": [0.11, 6.2, 170, 2400, 23000, 120000, 240000], "atoms a nm² in a cycle with longer doses of [Cu(Me-amd)]2": {"100 °C": {"times as long": [1, 10, 100], "Cu": [3.2, 6.3, 37]}, "125 °C": {"times as long": [1, 10, 100], "Cu": [5.4, 28, 260]}}, "C left in broken ligands by its first dose": [0.28, 2.1, 1.2, 0.32, 0.34, 1.1, 2.0]}, "r²SCAN+rVV10": {"outcomes": {"50 to 75 °C": "self-limited growth", "100 to 375 °C": "unlimited growth", "400 to 650 °C": "unlimited growth, with solid C favoured"}, "°C": [100, 150, 200, 250, 300, 350, 400], "Cu in a cycle": [4.7, 42, 700, 6400, 40000, 170000, 240000], "Cu from the precursor alone, with no sink for its carbon": [1.7, 37, 81, 1800, 33000, 170000, 240000], "Cu from the precursor alone, if its residues can form solids, and its carbon graphite, with no barrier": [1.7, 37, 81, 1800, 33000, 170000, 240000], "C left in broken ligands by its first dose": [0.32, 1.7, 4.7, 1.5, 1.5, 2.0, 4.1]}, "optB88-vdW": {"outcomes": {"50 to 75 °C": "no growth of Cu", "100 °C": "unlimited growth", "125 °C": "self-limited growth", "150 to 400 °C": "unlimited growth", "425 to 500 °C": "unlimited growth, with solid C favoured", "525 to 650 °C": "unlimited growth"}, "°C": [100, 150, 200, 250, 300, 350, 400], "Cu in a cycle": [0.34, 4.7, 44, 670, 6000, 37000, 170000], "Cu from the precursor alone, with no sink for its carbon": [0.13, 1.8, 30, 490, 5600, 36000, 160000], "Cu from the precursor alone, if its residues can form solids, and its carbon graphite, with no barrier": [0.13, 1.8, 30, 490, 5600, 36000, 160000], "atoms a nm² in a cycle with longer doses of [Cu(Me-amd)]2": {"125 °C": {"times as long": [1, 10, 100], "Cu": [3.2, 5.7, 31]}}, "C left in broken ligands by its first dose": [0, 0.39, 0.29, 0.1, 0.036, 0.19, 0.43], "at_75_°C_where_the_cycles_give_no_growth": {"left_on_each_nm2": {"Me-amd*": 3.5}, "most_limiting_step": "Me-amd* → CH3NC(CH3)NCH2* + H*, in the dose and purge of chd. Its barrier on the bare face is 1.29 eV. Made ten times faster both ways, it raises the growth a few cycles later from 0.036 to 0.32, the most of 6 tried that pile up no residue. Over the last 20 of 200 more cycles the mean growth is 0.32 with that haste, and 0.036 without."}}, "RPBE": {"outcomes": {"50 to 400 °C": "no growth of Cu", "425 to 650 °C": "unlimited growth"}, "°C": [100, 150, 200, 250, 300, 350, 400], "Cu in a cycle": [0, 0, 0, 0, 0, 0.012, 0.12], "Cu from the precursor alone, with no sink for its carbon": [0, 0, 0, 0, 0, 0.012, 0.12], "Cu from the precursor alone, if its residues can form solids, and its carbon graphite, with no barrier": [0, 0, 0, 0, 0, 0.012, 0.12], "C left in broken ligands by its first dose": [0, 0, 0, 0, 0, 0, 0], "at_400_°C_where_the_cycles_give_no_growth": {"left_on_each_nm2": {}, "most_limiting_step": "Cu(Me-amd)(g) → Cu(Me-amd)*, in the dose and purge of [Cu(Me-amd)]2. Its barrier on the bare face is 0.00 eV. Made ten times faster both ways, it raises the growth a few cycles later from 0.12 to 0.35, the most of 7 tried that pile up no residue. Over the last 20 of 200 more cycles the mean growth is 0.35 with that haste, and 0.12 without."}}, "rev-vdW-DF2, if every adsorbate crowds every other": {"50 °C": "no growth of Cu", "75 to 125 °C": "self-limited growth", "150 to 375 °C": "unlimited growth", "400 to 525 °C": "unlimited growth, with solid C favoured", "550 to 650 °C": "unlimited growth"}}, "one_simulated_cycle": {"about": "Cycle 17 of rev-vdW-DF2's simulation at 100 °C, on each nm². Only the largest amounts are given.", "doses": [{"dose": "[Cu(Me-amd)]2", "gases_given_off_less_taken_up": {"[Cu(Me-amd)]2(g)": -1.6, "HMe-amd(g)": 0.38, "CH3NC(CH3)NCH2(g)": 0.2}, "left_after_its_purge": {"Me-amd*": 2.6}}, {"dose": "chd", "gases_given_off_less_taken_up": {"chd(g)": -54000, "C6H6(g)": 29000, "cyclo[CH2CH2CH2CH2CHCH](g)": 26000, "H2(g)": 2800, "HMe-amd(g)": 2.6}, "left_after_its_purge": {}}]}, "simulated_window_up_to_400_°C": {"rev-vdW-DF2": "50 to 100 °C", "r²SCAN+rVV10": "50 to 75 °C", "optB88-vdW": "125 °C", "RPBE": "none", "agreement": "The functionals disagree on whether there is one.", "rev-vdW-DF2, if every adsorbate crowds every other": "75 to 125 °C", "what the precursor's own deposition leaves of each window if its carbon can also become graphite with no barrier": {"rev-vdW-DF2": "50 to 100 °C", "r²SCAN+rVV10": "50 to 75 °C", "optB88-vdW": "125 °C"}}}